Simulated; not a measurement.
{"formula": "SiF4", "space_group": "I-43m", "property": "effective masses", "method": {"name": "r²SCAN+rVV10 without spin–orbit coupling or phonons, as the bare bands' conductivity masses, averaged over each edge's carriers at 300 K", "program": "The DFT code and BoltzTraP2 26.3.1"}, "notes": ["The distance to the next band is the least at one k-point, among the states within 0.1 eV of the edge.", "The remaining notes are on the crystal's structure and ground state.", "In a crystal of molecules, the gap in r²SCAN+rVV10 was typically 35 to 45% narrower than by G₀W₀ in our tests."], "caution": "Some of these results are doubtful; see the notes after them.", "structure": {"cell": {"a": 5.242}, "sites": [["Si", "2a", 0, 0, 0], ["F", "8c", 0.172, 0.172, 0.172]], "relaxed_in": "r²SCAN+rVV10", "starting_structure": "a measured one from the Crystallography Open Database"}, "values": {"electron_mass_mₑ": 0.64, "electron_density_of_states_mass_mₑ": 0.64, "effective_density_of_conduction_states_at_300_K_per_cm3": 1.3e+19, "conduction_bottom_at": "Γ", "distance_to_the_next_conduction_band_eV": "over 5", "hole_mass_mₑ": 5.4, "hole_density_of_states_mass_mₑ": 11, "effective_density_of_valence_states_at_300_K_per_cm3": 8.9e+20, "valence_top_at": "H", "distance_to_the_next_valence_band_eV": 0.0}, "ground_state": {"method": "r²SCAN+rVV10", "program": "dft", "energy_above_hull_meV_per_atom": 0, "magnetic_order": "none"}, "notes_on_the_results": {"notes": ["Electrons, whose edge lies at Γ: 0.64 mₑ in all directions. Their density-of-states mass, with all bands and valleys, is 0.64 mₑ. At the edge's own wavevector, the next band lies 6.60 eV higher. Among the states within 0.1 eV of the edge, that vertical distance falls to about 6.41 eV.", "Three bands meet at the valence top, to within 5 meV.", "The remaining notes are on the crystal's structure and ground state.", "Its volume ends 9% smaller than in the measured structure from which it began. The calculation leaves out thermal and zero-point expansion.", "Learned potentials relaxed some other structures of this formula and put them higher, and DFT didn't calculate them, so one may still be lower."], "on_the_method": {"known_error": "We have no test on crystals of molecules or on bands as narrow as its holes', whose masses depend strongly on the functional, and whose real carriers often hop as small polarons."}}, "run_times": {"this_property": ["r²SCAN+rVV10 single point with band energies, 5 runs (5 atoms, 5×5×5 k-mesh): from 5 s (bands at 35 k-points) to 11 s (bands at 320 k-points) on 4 vCPUs (AMD EPYC), summing to 38 s.", "BoltzTraP2, band interpolation and Boltzmann transport (5 atoms, 4 bands, 137 irreducible k-points): 5 s on 4 vCPUs (AMD EPYC).", "Together these used 2.9 vCPU-minutes."]}}